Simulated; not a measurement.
{"formula": "CaPd3Pt2", "space_group": "P6/mmm", "property": "relaxed structure and formation energy", "method": {"name": "r²SCAN", "program": "our DFT code", "known_error": "On alloys and other crystals with few anions or none in our tests, it missed measured formation enthalpies by 0.05 eV per atom and volumes by 1.5% on average. Its competing phases and elements may have used any of our builds. Put on one zero, their energies agreed within 0.13 meV per atom in nine of ten, but about one magnetic run in fifty ended in another state."}, "notes": ["A learned potential took the relaxation's first steps, and DFT finished it. No distortion of lower symmetry was looked for, except any that an order of spins or orbitals brings, so the crystal may be unstable against one.", "The values with spin–orbit coupling rest on a further run, with no atom moved. All the others leave it out. In our tests on six compounds, our DFT code and VASP differed by 0.01 eV per atom on average in the coupling's effect on the formation energy.", "The hull is built from a list of measured and predicted phases of these elements, in the same method. Most of those were relaxed by a learned potential and then loosely by DFT, which in a few left the potential's cell as it was.", "In our tests the cohesive energies of 22 transition metals missed by 0.4 eV per atom on average, and a compound carries its elements' errors in proportion.", "The states at the Fermi level are averaged over about 0.1 eV.", "The formation energy is relative to fcc Ca, fcc Pd (ferromagnetic in r²SCAN, unlike the real metal; the moments lower that metal by about 10 meV per Pd atom) and fcc Pt.", "Our list of phases has no other structure of this formula, so none was compared."], "structure": {"cell": {"a": 5.328, "c": 4.39}, "sites": [["Ca", "1a", 0, 0, 0], ["Pd", "3g", 0.5, 0, 0.5], ["Pt", "2c", "1/3", "2/3", 0]], "relaxed_in": "r²SCAN", "before_relaxation": {"source": "a calculated one from the Alexandria database", "space_group": "P6/mmm", "cell": {"a": 5.377, "c": 4.429}, "sites": [["Ca", "1a", 0, 0, 0], ["Pd", "3g", 0.5, 0, 0.5], ["Pt", "2c", "1/3", "2/3", 0]]}}, "values": {"formation_energy_eV_per_atom": -0.424, "energy_above_hull_meV_per_atom": 100, "cohesive_energy_eV_per_atom": 4.72, "band_gap_eV": 0.0, "states_at_fermi_level_per_eV_per_atom": 0.78, "unenhanced_sommerfeld_coefficient_mJ_per_K2_per_mol_of_atoms": 1.83, "density_g_per_cm3": 11.53, "volume_Å3_per_atom": 17.98, "magnetic_order": "none", "formation_energy_with_spin_orbit_eV_per_atom": -0.411, "band_gap_with_spin_orbit_eV": 0.0, "states_at_fermi_level_with_spin_orbit_per_eV_per_atom": 0.8, "dimensions_of_bonding": 3, "is_polar": false, "nearest_neighbours_Å": {"Pd–Pd": 2.66, "Pd–Pt": 2.68, "Ca–Pt": 3.08}, "neighbours": {"Ca": "6 Pt at 3.08 Å and 12 Pd at 3.45 Å", "Pd": "4 Pd at 2.66 Å, 4 Pt at 2.68 Å and 4 Ca at 3.45 Å [distorted icosahedron]", "Pt": "6 Pd at 2.68 Å, 3 Pt at 3.08 Å and 3 Ca at 3.08 Å"}, "lowest_mixture_of_other_formulas": [{"formula": "Ca3Pd2Pt7", "space_group": "R-3m", "share_of_atoms": 0.556, "formation_energy_eV_per_atom": -0.821, "structure_is_from": "OQMD"}, {"formula": "Pd", "share_of_atoms": 0.333}, {"formula": "Ca3Pd8Pt", "space_group": "R-3m", "share_of_atoms": 0.111, "formation_energy_eV_per_atom": -0.614, "structure_is_from": "OQMD"}], "energy_above_that_mixture_meV_per_atom": 100}, "notes_on_the_results": {"notes": ["No lower state came from starting with parallel or opposed spins."]}, "run_times": {"relaxation_and_ground_state": ["The learned potential PET-MAD, first guess at the structure, which DFT may not use (6 atoms): 11 s on 4 vCPUs (Intel Xeon).", "Our DFT code, r²SCAN single point, 16 runs: from 5 s (6 atoms, 392 k-points, light settings) to 1.7 min (12 atoms, 192 k-points, spin-polarised, light settings) on 4 vCPUs, summing to 8.1 min.", "Our DFT code, r²SCAN single point (12 atoms, 196 k-points, spin-polarised, light settings): 11 s on 16 vCPUs (AMD EPYC).", "Our DFT code, r²SCAN relaxation (6 atoms, 441 k-points, 5 steps): 17 s on 4 vCPUs (Intel Xeon).", "Our DFT code, r²SCAN relaxation (6 atoms, 1,100 k-points, 4 steps): 16 s on 16 vCPUs (Intel Xeon).", "Our DFT code, r²SCAN single point with band energies (6 atoms, 576 k-points, bands at 182 k-points): 20 s on 4 vCPUs (Intel Xeon).", "Our DFT code, r²SCAN single point with density of states (6 atoms, 252 k-points, 2,016-point k-mesh for the density of states): 15 s on 4 vCPUs (Intel Xeon).", "Our DFT code, r²SCAN+SOC single point with density of states (6 atoms, 252 k-points, 2,016-point k-mesh for the density of states): 13 s on 16 vCPUs (AMD EPYC).", "Together these used 47 vCPU-minutes."]}}